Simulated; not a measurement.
{"formula": "Mn4CrF10", "space_group": "R-3m", "property": "effective masses", "method": {"name": "r²SCAN+U without spin–orbit coupling or phonons, as the bare bands' conductivity masses, averaged over each edge's carriers at 300 K", "program": "The DFT code and BoltzTraP2 26.3.1"}, "notes": ["A carrier's mass is the harmonic mean over directions.", "The distance to the next band is the least at one k-point, among the states within 0.1 eV of the edge.", "The masses are averaged over magnetic domains.", "The moments are held in their order, which a real crystal may have lost at 300 K. Another order, even of nearly the same energy, can halve or double a heavy mass.", "Values are capped at 50 mₑ. A heavier mass is only rough, and the interpolation's noise can make it far too light.", "These masses can depend strongly on the U, and with the same U two codes differed by a quarter in one of our tests. Real carriers in such a crystal may hop as small polarons, which are left out.", "The remaining notes are on the crystal's structure and ground state.", "In our tests on five chlorides and bromides, the gap in r²SCAN with a U was up to 1.5 eV too narrow. We have tested no fluoride, whose gap may be several eV too narrow.", "r²SCAN+U can choose the wrong magnetic order, or give one to a crystal that really has none."], "caution": "Some of these results are doubtful; see the notes after them.", "values": {"electron_mass_mₑ": 0.56, "electron_masses_by_direction_mₑ": {"in the ab plane": 0.51, "along c": 0.7}, "electron_density_of_states_mass_mₑ": 0.55, "effective_density_of_conduction_states_at_300_K_per_cm3": 1e+19, "distance_to_the_next_conduction_band_of_its_spin_eV": 0.12, "hole_mass_mₑ": 4.9, "hole_masses_by_direction_mₑ": {"in the ab plane": 3.2, "along c": "over 50"}, "hole_density_of_states_mass_mₑ": 7.8, "effective_density_of_valence_states_at_300_K_per_cm3": 5.5e+20, "distance_to_the_next_valence_band_of_its_spin_eV": 0.2}, "structure": {"cell": {"a": 3.746, "c": 42.846}, "sites": [["Mn", "6c", 0, 0, 0.2004], ["Mn", "6c", 0, 0, 0.3987], ["Cr", "3a", 0, 0, 0], ["F", "6c", 0, 0, 0.0479], ["F", "6c", 0, 0, 0.1495], ["F", "6c", 0, 0, 0.2514], ["F", "6c", 0, 0, 0.3496], ["F", "6c", 0, 0, 0.4496]], "relaxed_in": "r²SCAN+U (U = 1.7 eV on Mn and 1 eV on Cr)", "starting_structure": "a calculated one from the Alexandria database"}, "ground_state": {"method": "r²SCAN+U", "program": "dft", "energy_above_hull_meV_per_atom": 62, "magnetic_order": "antiferromagnetic"}, "notes_on_the_results": {"notes": ["Holes: 3.25 mₑ in the ab plane and over 100000 along c, with a harmonic mean of 4.87. Their density-of-states mass, with all bands and valleys, is 7.79 mₑ. At the edge's own wavevector, the next band of its spin lies 0.28 eV lower. Among the states within 0.1 eV of the edge, that vertical distance falls to about 0.20 eV.", "The gap of these bands, 1.50 eV, is well under HSE06's, 2.93, but HSE06 can overstate the gaps of such compounds, so either may be the nearer.", "The magnetic cell is twice as large as the crystal's primitive cell. That folds the bands, so the next band can be the same one, brought from another wavevector.", "The remaining notes are on the crystal's structure and ground state.", "The lowest calculated mixture of competing phases rests on the fitted energy of Cr, with which that metal's compounds are usually off by 0.1 eV for each of its atoms, and seldom by over 0.3. Alloys and other metal-rich compounds of Cr are left out in r²SCAN+U, and one of them might lower the mixture.", "In its magnetic order, a distortion strains the crystal by up to 0.5% and shifts atoms by up to 0.01 Å, which is averaged out in the structure that is given."], "on_the_method": {"known_error": "We have no test on magnets or on bands as narrow as its holes', whose masses depend strongly on the functional and the U, and whose real carriers often hop as small polarons."}}, "run_times": {"this_property": ["r²SCAN+U single point with band energies, 5 runs (30 atoms, 196 k-points, spin-polarised): from 38 s (bands at 59 k-points) to 2.0 min (bands at 320 k-points) on 16 vCPUs (AMD EPYC), summing to 6.8 min.", "BoltzTraP2, band interpolation and Boltzmann transport (30 atoms, 8 bands, 377 irreducible k-points): 6 s on 4 vCPUs (AMD EPYC).", "Together these used 1.8 vCPU-hours."]}}